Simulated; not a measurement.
{"formula": "CaFe6Ga6", "space_group": "Immm", "property": "orbital make-up of the electronic states", "method": {"name": "r²SCAN, with Löwdin's projections of the states", "program": "our DFT code", "known_error": "In our tests on 61 crystals, our DFT code and VASP agreed within 0.05 eV on a centre and 1 point on a share nine times in ten, but another choice of orbitals often changes a share by 10 to 60% of itself, and typically moves a centre by 0.1 eV, or by 0.3 for an early metal's d and 0.7 for a metal's p."}, "notes": ["Our DFT code projects the states on free atoms' orbitals, made orthogonal by Löwdin's method, and our own script averages over energy, so counts and shares are approximate.", "A shell's centre is the mean energy of the middle 80% of its filled states, over all its element's atoms, and its marks are the means around their 10% and 90% points. Its count includes its share of the bonds, so a formally empty shell has one too.", "Energies are from the Fermi level, and states are counted down to −12 eV, or −17 for Ga 4s and Ga 4p. A shell may have gaps between its marks, so its centre is a mean and needn't be a level. Weight in a distant band can pull a mark far out, and the centre too.", "Densities of states are of both spins, and are converged to about 5%, except beside narrow peaks and in dips. Those at the Fermi level are averaged over about 0.1 eV, so beside a steep edge they take in its tail.", "The rest of the states lies in shells that aren't named, such as most elements' outer s, or in no orbital, as between the atoms. Most metals' empty p shells aren't projected on, so their neighbours' counts and shares take in part of that weight.", "The empty d shell of Ca is projected on for the shares, and not for the counts.", "The d shell of Ca is wide enough to take in part of the neighbours' states, so its weight at the Fermi level can be too high.", "The remaining notes are on the crystal's structure and ground state.", "r²SCAN puts the magnetic metals Cr, Fe and Co too low in energy beside many of their compounds, so one that has been made can seem unstable, most of all where that element is among its competing phases.", "r²SCAN can give a metal moments that are too large, or that the real one lacks, and can choose the wrong order."], "caution": "The crystal's structure or ground state is in some doubt; see the notes after the results.", "structure": {"cell": {"a": 5.047, "b": 8.564, "c": 8.669}, "sites": [["Ca", "2a", 0, 0, 0], ["Fe", "4h", 0, 0.2532, 0.5], ["Fe", "8k", 0.25, 0.25, 0.25], ["Ga", "4g", 0, 0.3265, 0], ["Ga", "4i", 0, 0, 0.3432], ["Ga", "4j", 0.5, 0, 0.1833]], "relaxed_in": "r²SCAN", "starting_structure": "a calculated one from the Alexandria database"}, "values": {"filled_shells": {"Fe 3d": {"electrons_per_atom": 6.8, "centre_eV": -2.57, "lower_mark_eV": -4.4, "upper_mark_eV": -0.8}, "Ga 4s": {"electrons_per_atom": 1.3, "centre_eV": -6.58, "lower_mark_eV": -9.6, "upper_mark_eV": -2.5}, "Ga 4p": {"electrons_per_atom": 2.4, "centre_eV": -3.41, "lower_mark_eV": -7.8, "upper_mark_eV": -0.8}}, "states_at_the_fermi_level_per_eV_per_atom": 0.54, "mean_states_per_eV_per_atom_in_ranges_from_the_fermi_level": {"−1.5 to 0 eV": 0.73, "−0.3 to 0 eV": 0.44, "0 to 0.3 eV": 0.49, "0 to 1.5 eV": 0.54}, "shares_at_the_fermi_level_percent": {"Fe 3d": 62, "Ga 4p": 24, "Ca 3d": 6, "Ga 4s": 3, "the rest": 5}, "states_at_the_fermi_level_per_eV_per_atom_of_its_element": {"Ca 3d": 0.42, "Fe 3d": 0.73, "Ga 4s": 0.031, "Ga 4p": 0.28}}, "ground_state": {"method": "r²SCAN", "program": "our DFT code", "energy_above_hull_meV_per_atom": 43, "magnetic_order": "antiferromagnetic", "kind_of_order_is_decided_in_this_method": false}, "notes_on_the_results": {"notes": ["Within 1.5 eV of the Fermi level the density of states, per eV and atom and averaged over about 0.1 eV, is highest (1.12) at −1.45 eV. Within 1.5 eV of the Fermi level it is lowest (0.30) at +1.00 eV.", "The remaining notes are on the crystal's structure and ground state.", "The magnetic order is undecided, since the lowest states are too close to rank with confidence."]}, "run_times": {"this_property": ["Our DFT code, r²SCAN single point with density of states, 2 runs (26 atoms, 112 k-points, 832-point k-mesh for the density of states, spin-polarised): 2.3 to 2.7 min each on 16 vCPUs (AMD EPYC).", "Of these, the runs added for the analysis of the shells (methods run: r²SCAN) used 37 vCPU-minutes.", "Of these, the runs added for the analysis of the Fermi level (methods run: r²SCAN) used 43 vCPU-minutes.", "A calculation may also rest on runs that weren't added for it."]}}